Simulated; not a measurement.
{"material": "amorphous SiO₂/largely crystalline HfO₂ with an oxide layer of 75% La and 25% Tc", "family": "dipole layers between amorphous silica and largely crystalline hafnia", "design": {"dopant": "La", "codopant": "Tc", "share": 25}, "added_cations_1e14_per_cm2": {"La": 5.44, "Tc": 1.81}, "method": "Learned potentials made this structure. NEP89 quenched the two films, and PET-MAD relaxed them, and then, with every mass set to 25 u, melted the middle of the stack at 5000 K, held it at 3200 K for 4.5 ps, cooled it to 1400 K in 9 ps and then to 100 K, and relaxed it. r²SCAN at 500 eV (PAW, Γ point, dipole correction) then relaxed it for up to 12 steps, towards 0.12 eV/Å. Atoms tagged 0 stayed where the potentials put them, and those tagged 2 moved as one body. The undoped stacks' and crystalline oxides' values were calculated beforehand in the DFT code, with the same PAW files. A threshold shift is the vacuum step of a blank, which is the same stack with a layer of HfO₂, less this stack's. In trials with Tc alone, no chain of bonds joined the silica to the hafnia in 8 of 11 cells. The shift of such a cell is that of two separate faces with the oxide between them, and not of a bonded gate stack.", "check_against_measurements": "This method missed its check: for six elements, differences between mean shifts were 0.32 V off, where 0.25 was allowed and predicting no change gives 0.44. That supports a large change's direction, and not its size. The other quantities are unchecked. No measured shift was compared for Tc.", "limits": "There is no silicon channel, gate metal or fixed charge, and the layer was put at the interface by hand. The potentials have no explicit long-range electrostatics. PET-MAD's energies favour large dipoles more than r²SCAN's do, so it probably exaggerates differences between layers. The slab's free faces can set its gap. The melt's height is fixed by an assumed volume for each oxide, which the added thickness mostly repeats.", "note": "This is one small glass. Its step scatters from glass to glass by 0.6 to 1.2 V, depending on the layer, so only the mean of many is a prediction. A state's shares are as the DFT code divides it among the atoms, and another division would give other shares.", "zero_of_the_shifts": "The blank only adds HfO₂ to HfO₂, which should shift nothing, yet its vacuum step lies 0.26 ± 0.05 V from that of the stack with no layer, for an unknown cause. So the zero of these shifts is unsure by about that much, and those from the blank were mostly more negative than the measured ones.", "threshold_shift_of_all_cells_V": {"mean": -0.511, "standard_error": 0.071, "cells": 113, "mean_from_the_stack_with_no_layer": -0.247}, "r2SCAN": {"vacuum_step_hafnia_less_silica_eV": -1.124, "slab_gap_eV": 1.289, "highest_filled_state_shares": {"Si": 0.0, "O": 0.95, "Hf": 0.05, "La": 0.0, "Tc": 0.0}, "lowest_empty_state_shares": {"Si": 0.01, "O": 0.47, "Hf": 0.01, "La": 0.01, "Tc": 0.5}, "threshold_shift_V": -0.671, "largest_force_left_eV_per_angstrom": 0.113, "dopants": {"La": {"effective_coordination_number": 5.23, "oxygen_bond_angstrom": 2.439, "share_of_its_oxygens_on_Si": 0.39, "share_of_its_oxygens_on_Hf": 0.54}, "Tc": {"effective_coordination_number": 4.06, "oxygen_bond_angstrom": 1.736, "share_of_its_oxygens_on_Si": 0.22, "share_of_its_oxygens_on_Hf": 0.22}}, "Si_O_Si_bridges": 41, "oxygens_on_one_Si": 14, "O_O_bonds": 0}, "structure_from_the_learned_potentials": {"cell_angstrom": [10.5, 10.5, 30.0], "elements": "Si O O Si O O Si O O O O O O O O O O O Si Si O Si O O O O Si Si O O Si O O Si Si O Si O Si Si O O O O Si Si O O O O O O O Si Si O O O Si Si Si O O Si O O O Si O O O Si O O O O Hf O O O O Hf O O O O Hf O O O O O O Hf O Hf O O Hf O O O O Hf Hf Hf Hf Hf O Hf Hf Hf Hf O Hf Hf Hf O Hf O O O O Hf O Hf O O O O O O O O O O Hf O O Hf O Hf O O La La O O O O O La O O La Tc O O La La O O Tc O O O O O", "tags": "001001101000110110010000100110111011001001111000011011011100100101110101111211211112112222121222212212221121211121221122111221112212122211222112111111111111111111111111", "positions_angstrom": [[9.808, 4.388, 6.027], [6.827, 3.411, 7.821], [10.2, 3.201, 12.559], [0.954, 9.727, 6.474], [6.502, 7.398, 5.478], [4.948, 6.74, 9.868], [3.019, 4.53, 9.258], [2.878, 5.903, 8.383], [9.72, 3.155, 10.008], [0.759, 0.532, 5.489], [5.803, 4.938, 6.03], [9.678, 7.114, 7.482], [5.479, 5.829, 12.405], [5.978, 1.91, 9.926], [9.866, 4.404, 7.642], [3.213, 8.471, 9.192], [9.929, 3.504, 17.462], [4.779, 7.23, 7.316], [6.358, 0.833, 6.462], [10.276, 10.08, 10.541], [8.28, 4.0, 5.633], [10.03, 7.358, 5.919], [0.396, 3.266, 5.534], [7.738, 0.859, 7.361], [6.149, 4.462, 10.253], [0.888, 8.255, 5.793], [6.811, 3.658, 6.224], [9.447, 7.034, 10.943], [3.143, 9.846, 11.564], [4.859, 0.7, 7.178], [10.435, 4.396, 9.198], [3.111, 7.775, 16.619], [5.83, 1.116, 12.724], [3.263, 0.778, 7.613], [5.822, 3.354, 9.122], [3.537, 4.811, 10.78], [3.914, 7.117, 8.659], [10.159, 9.804, 7.496], [6.644, 1.299, 11.266], [6.037, 6.415, 6.674], [4.265, 3.652, 8.64], [10.121, 9.283, 16.58], [8.995, 6.654, 12.418], [10.222, 5.792, 10.099], [5.051, 5.506, 10.928], [0.844, 1.93, 6.339], [7.196, 6.24, 7.832], [6.655, 10.052, 5.481], [10.175, 5.834, 5.352], [8.856, 7.736, 18.386], [7.953, 2.192, 11.631], [2.39, 1.992, 6.902], [1.166, 9.983, 9.788], [6.636, 10.064, 12.93], [7.415, 8.677, 5.876], [8.355, 7.512, 9.836], [1.512, 3.945, 9.233], [3.322, 0.666, 9.226], [9.21, 0.554, 8.008], [8.287, 7.394, 8.25], [10.281, 8.138, 17.727], [6.299, 2.237, 5.618], [8.869, 8.301, 5.231], [2.779, 9.82, 10.007], [10.222, 1.77, 7.539], [0.498, 6.712, 17.198], [7.02, 10.18, 11.306], [4.028, 1.036, 17.178], [7.6, 8.695, 7.518], [9.089, 0.172, 9.57], [2.43, 9.941, 7.142], [9.521, 2.29, 11.36], [7.875, 5.21, 18.412], [1.273, 7.065, 14.772], [6.121, 5.336, 21.098], [6.2, 9.07, 24.758], [4.435, 4.495, 17.017], [7.542, 0.064, 18.968], [2.702, 9.072, 24.759], [9.58, 5.6, 20.853], [8.644, 1.417, 16.229], [9.519, 4.161, 19.419], [2.709, 0.023, 17.224], [4.447, 6.667, 22.755], [4.468, 0.688, 18.829], [4.361, 3.418, 19.273], [4.445, 2.669, 24.331], [9.698, 6.631, 24.716], [0.949, 9.391, 22.946], [2.698, 3.817, 24.769], [9.557, 2.681, 20.882], [6.196, 1.376, 24.702], [3.072, 5.237, 15.471], [2.699, 0.006, 23.226], [0.941, 1.421, 22.746], [6.201, 0.007, 23.229], [4.444, 1.416, 22.746], [7.956, 2.818, 19.079], [9.7, 0.011, 23.232], [9.7, 9.074, 24.764], [6.102, 3.417, 17.388], [4.45, 9.389, 22.94], [7.949, 1.42, 22.75], [4.45, 7.923, 24.336], [8.088, 3.264, 16.743], [7.956, 1.325, 20.557], [0.946, 2.669, 24.336], [2.66, 4.399, 19.669], [6.193, 3.818, 24.759], [2.383, 9.787, 19.143], [6.331, 4.108, 19.446], [5.882, 9.523, 19.382], [7.951, 7.923, 24.337], [0.98, 0.842, 18.972], [6.197, 5.257, 23.235], [2.697, 5.258, 23.242], [4.788, 6.79, 20.577], [2.697, 2.776, 21.041], [0.949, 7.925, 24.341], [9.697, 1.378, 24.707], [1.777, 4.98, 13.066], [2.656, 0.214, 20.964], [1.077, 3.179, 15.041], [9.699, 5.261, 23.242], [7.952, 6.669, 22.754], [0.866, 1.784, 20.713], [9.604, 0.095, 21.113], [6.038, 0.178, 21.112], [7.949, 4.143, 22.949], [7.953, 9.392, 22.944], [2.993, 5.772, 20.984], [2.699, 6.63, 24.712], [8.015, 4.34, 15.158], [2.695, 1.376, 24.697], [0.948, 4.144, 22.954], [6.202, 6.627, 24.707], [7.008, 6.771, 17.304], [2.663, 5.289, 17.861], [4.444, 4.14, 22.944], [7.947, 2.671, 24.336], [9.696, 3.82, 24.768], [4.419, 1.754, 20.691], [3.96, 8.522, 19.687], [0.945, 6.672, 22.758], [7.302, 10.007, 16.2], [8.908, 7.799, 20.764], [10.122, 8.602, 11.27], [3.52, 2.54, 16.837], [8.004, 9.988, 13.809], [6.225, 2.626, 20.855], [1.26, 10.34, 14.413], [7.138, 6.002, 13.933], [2.526, 2.334, 12.846], [5.178, 5.81, 18.726], [0.482, 1.269, 16.69], [1.309, 3.412, 13.368], [10.268, 0.837, 11.61], [0.808, 8.576, 18.945], [10.166, 8.887, 14.058], [3.515, 10.473, 13.665], [5.704, 5.793, 16.102], [5.521, 9.155, 13.614], [2.095, 6.518, 16.207], [7.858, 7.555, 15.698], [6.116, 8.515, 17.656], [5.12, 0.49, 16.14], [0.923, 3.563, 19.53], [6.512, 7.956, 20.446]]}, "structure_after_r2SCAN": {"cell_angstrom": [10.5, 10.5, 30.0], "elements": "Si O O Si O O Si O O O O O O O O O O O Si Si O Si O O O O Si Si O O Si O O Si Si O Si O Si Si O O O O Si Si O O O O O O O Si Si O O O Si Si Si O O Si O O O Si O O O Si O O O O Hf O O O O Hf O O O O Hf O O O O O O Hf O Hf O O Hf O O O O Hf Hf Hf Hf Hf O Hf Hf Hf Hf O Hf Hf Hf O Hf O O O O Hf O Hf O O O O O O O O O O Hf O O Hf O Hf O O La La O O O O O La O O La Tc O O La La O O Tc O O O O O", "tags": "001001101000110110010000100110111011001001111000011011011100100101110101111211211112112222121222212212221121211121221122111221112212122211222112111111111111111111111111", "positions_angstrom": [[9.808, 4.388, 6.027], [6.827, 3.411, 7.821], [10.176, 3.152, 12.537], [0.954, 9.727, 6.474], [6.502, 7.398, 5.478], [4.94, 6.729, 9.861], [3.012, 4.521, 9.236], [2.878, 5.903, 8.383], [9.742, 3.136, 9.987], [0.759, 0.532, 5.489], [5.803, 4.938, 6.03], [9.678, 7.114, 7.482], [5.388, 5.83, 12.392], [5.952, 1.909, 9.855], [9.866, 4.404, 7.642], [3.215, 8.472, 9.185], [9.805, 3.546, 17.128], [4.779, 7.23, 7.316], [6.358, 0.833, 6.462], [10.314, 10.085, 10.475], [8.28, 4.0, 5.633], [10.03, 7.358, 5.919], [0.396, 3.266, 5.534], [7.738, 0.859, 7.361], [6.134, 4.46, 10.255], [0.888, 8.255, 5.793], [6.811, 3.658, 6.224], [9.522, 7.028, 10.888], [3.091, 9.858, 11.541], [4.859, 0.7, 7.178], [10.453, 4.375, 9.175], [3.005, 7.761, 16.483], [5.829, 1.102, 12.628], [3.263, 0.778, 7.613], [5.815, 3.368, 9.107], [3.51, 4.795, 10.758], [3.914, 7.117, 8.659], [10.159, 9.804, 7.496], [6.618, 1.268, 11.165], [6.037, 6.415, 6.674], [4.265, 3.652, 8.64], [10.068, 9.235, 16.297], [9.097, 6.692, 12.376], [10.274, 5.776, 10.062], [5.012, 5.493, 10.913], [0.844, 1.93, 6.339], [7.196, 6.24, 7.832], [6.655, 10.052, 5.481], [10.175, 5.834, 5.352], [8.756, 7.72, 18.084], [7.953, 2.114, 11.539], [2.39, 1.992, 6.902], [1.186, 10.026, 9.699], [6.57, 10.017, 12.766], [7.415, 8.677, 5.876], [8.373, 7.486, 9.834], [1.521, 3.909, 9.189], [3.349, 0.675, 9.221], [9.21, 0.554, 8.008], [8.287, 7.394, 8.25], [10.198, 8.099, 17.449], [6.299, 2.237, 5.618], [8.869, 8.301, 5.231], [2.785, 9.83, 9.98], [10.222, 1.77, 7.539], [0.426, 6.673, 16.934], [6.901, 10.137, 11.138], [3.949, 1.026, 16.877], [7.6, 8.695, 7.518], [9.084, 0.166, 9.561], [2.43, 9.941, 7.142], [9.521, 2.248, 11.314], [7.752, 5.202, 18.149], [1.256, 7.127, 14.55], [5.997, 5.32, 20.75], [6.092, 9.059, 24.404], [4.381, 4.465, 16.7], [7.424, 0.036, 18.62], [2.594, 9.062, 24.406], [9.502, 5.579, 20.522], [8.612, 1.366, 15.932], [9.412, 4.138, 19.096], [2.656, -0.015, 16.893], [4.339, 6.657, 22.401], [4.387, 0.687, 18.497], [4.247, 3.395, 18.914], [4.337, 2.659, 23.978], [9.59, 6.62, 24.363], [0.841, 9.381, 22.592], [2.591, 3.807, 24.415], [9.454, 2.648, 20.535], [6.088, 1.366, 24.348], [3.108, 5.34, 15.156], [2.591, -0.004, 22.872], [0.833, 1.411, 22.393], [6.093, -0.003, 22.876], [4.337, 1.406, 22.392], [7.846, 2.792, 18.74], [9.592, 0.001, 22.878], [9.592, 9.064, 24.41], [6.01, 3.377, 17.058], [4.342, 9.379, 22.587], [7.841, 1.41, 22.396], [4.342, 7.913, 23.982], [8.001, 3.194, 16.41], [7.848, 1.303, 20.205], [0.838, 2.659, 23.983], [2.543, 4.355, 19.336], [6.086, 3.808, 24.405], [2.287, 9.754, 18.803], [6.224, 4.079, 19.127], [5.766, 9.495, 19.076], [7.844, 7.913, 23.983], [0.896, 0.795, 18.627], [6.089, 5.247, 22.882], [2.59, 5.248, 22.888], [4.664, 6.771, 20.249], [2.589, 2.773, 20.708], [0.842, 7.915, 23.988], [9.589, 1.368, 24.353], [1.673, 5.094, 12.806], [2.564, 0.205, 20.61], [1.072, 3.462, 14.937], [9.591, 5.25, 22.889], [7.844, 6.659, 22.4], [0.763, 1.755, 20.361], [9.501, 0.072, 20.757], [5.937, 0.162, 20.768], [7.842, 4.133, 22.595], [7.845, 9.382, 22.59], [2.872, 5.743, 20.625], [2.591, 6.62, 24.359], [7.986, 4.178, 14.774], [2.587, 1.366, 24.343], [0.84, 4.134, 22.6], [6.094, 6.617, 24.353], [6.895, 6.772, 17.085], [2.508, 5.232, 17.492], [4.336, 4.13, 22.59], [7.839, 2.661, 23.982], [9.588, 3.81, 24.415], [4.304, 1.748, 20.355], [3.86, 8.506, 19.379], [0.837, 6.662, 22.405], [7.244, 9.967, 15.96], [8.849, 7.795, 20.46], [10.195, 8.595, 11.165], [3.408, 2.512, 16.499], [7.975, 9.921, 13.574], [6.116, 2.605, 20.52], [1.191, 10.527, 14.285], [7.172, 5.982, 13.765], [2.53, 2.467, 12.796], [5.03, 5.78, 18.381], [0.454, 1.3, 16.354], [1.288, 3.54, 13.255], [10.295, 0.812, 11.572], [0.709, 8.528, 18.674], [10.159, 8.959, 13.846], [3.514, 10.552, 13.629], [5.704, 5.735, 15.826], [5.464, 9.156, 13.504], [2.038, 6.496, 15.965], [7.793, 7.529, 15.496], [5.972, 8.516, 17.335], [5.04, 0.512, 15.821], [0.816, 3.512, 19.166], [6.418, 7.909, 20.078]]}, "run_times": ["melt and quench of 2 cells with the learned potential PET-MAD, 64 runs (168 atoms): 2,134 to 11,784 s each on 4 vCPUs (AMD EPYC, Intel Xeon).", "r²SCAN relaxation, 128 runs (168 atoms): 155 to 1,141 s each on 16 vCPUs (AMD EPYC, Intel Xeon).", "HSE06 single point, 4 runs (168 atoms): 984 to 2,833 s each on 16 vCPUs (AMD EPYC, Intel Xeon)."]}